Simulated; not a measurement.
{"formula": "CsCdAsS3", "space_group": "P2_1/c", "property": "orbital make-up of the electronic states", "method": {"name": "r²SCAN+rVV10, with Löwdin's projections of the states", "program": "our DFT code", "known_error": "In our tests on 61 crystals, our DFT code and VASP agreed within 0.05 eV on a centre and 1 point on a share nine times in ten, but another choice of orbitals often changes a share by 10 to 60% of itself, and typically moves a centre by 0.1 eV, or by 0.3 for an early metal's d and 0.7 for a metal's p."}, "notes": ["Our DFT code projects the states on free atoms' orbitals, made orthogonal by Löwdin's method, and our own script averages over energy, so counts and shares are approximate.", "A shell's centre is the mean energy of the middle 80% of its filled states, over all its element's atoms, and its marks are the means around their 10% and 90% points. Its count includes its share of the bonds, so a formally empty shell has one too.", "In our tests against measurement (in arXiv:1505.05245 and arXiv:2007.11150), r²SCAN put the d states of Zn and Cd 1.6 to 3.2 eV too high.", "Energies are from the valence-band top, and states are counted down to −17 eV. A shell may have gaps between its marks, so its centre is a mean and needn't be a level. Weight in a distant band can pull a mark far out, and the centre too.", "The shares of the highest filled and the lowest empty state are means over any states that are degenerate with them. Those within 0.3 eV can differ, since a flatter band nearby can outweigh that state.", "The rest of the states lies in shells that aren't named, such as most elements' outer s, or in no orbital, as between the atoms. Most metals' empty p shells aren't projected on, so their neighbours' counts and shares take in part of that weight.", "The empty d shell of Cs isn't projected on, so the other atoms' shares take in part of that weight.", "These states are calculated without spin–orbit coupling, which would split Cs 5p.", "The remaining notes are on the crystal's structure and ground state.", "The gap in r²SCAN+rVV10 is typically 20 to 30% too narrow, by our tests."], "structure": {"cell": {"a": 10.201, "b": 6.622, "c": 13.987, "beta": 131.75}, "sites": [["Cs", "4e", 0.105, 0.201, 0.1792], ["Cd", "4e", 0.4852, 0.1812, 0.1446], ["As", "4e", 0.4043, 0.659, 0.0368], ["S", "4e", 0.2226, 0.0962, 0.4812], ["S", "4e", 0.2661, 0.6739, 0.3531], ["S", "4e", 0.34, 0.6379, 0.6343]], "relaxed_in": "r²SCAN+rVV10", "starting_structure": "a measured one from the Crystallography Open Database"}, "values": {"filled_shells": {"Cs 5p": {"electrons_per_atom": 6.0, "centre_eV": -7.51, "lower_mark_eV": -7.7, "upper_mark_eV": -7.2}, "Cd 4d": {"electrons_per_atom": 10.0, "centre_eV": -7.54, "lower_mark_eV": -7.9, "upper_mark_eV": -7.0}, "As 4s": {"electrons_per_atom": 1.7, "centre_eV": -10.22, "lower_mark_eV": -14.2, "upper_mark_eV": -2.5}, "As 4p": {"electrons_per_atom": 2.9, "centre_eV": null, "lower_mark_eV": null, "upper_mark_eV": -0.8}, "S 3p": {"electrons_per_atom": 4.8, "centre_eV": -1.8, "lower_mark_eV": -5.1, "upper_mark_eV": -0.3}}, "shares_within_0.3_eV_of_the_valence_band_top_percent": {"S 3p": 83, "As 4p": 8, "As 4s": 4, "Cd 4d": 2, "the rest": 3}, "shares_within_0.3_eV_of_the_conduction_band_bottom_percent": {"S 3p": 38, "As 4p": 34, "As 4s": 7, "the rest": 21}, "shares_of_the_highest_filled_state_percent": {"S 3p": 73, "As 4p": 15, "As 4s": 7, "Cd 4d": 1, "the rest": 4}, "shares_of_the_lowest_empty_state_percent": {"S 3p": 37, "As 4p": 33, "As 4s": 7, "the rest": 22}}, "ground_state": {"method": "r²SCAN+rVV10", "program": "our DFT code", "energy_above_hull_meV_per_atom": 0, "magnetic_order": "none"}, "notes_on_the_results": {"notes": ["Part of As 4p lies far down, among the s bands, which pull its lower mark down to −12.0 eV, and can pull its centre too, which comes out at −4.26 eV, so neither is given as a value.", "Cs 5p nowhere holds most of the states, so it has no band of its own."]}, "run_times": {"this_property": ["Our DFT code, r²SCAN+rVV10 single point with density of states (24 atoms, 36 k-points, 324-point k-mesh for the density of states): 83 s on 16 vCPUs (AMD EPYC)."]}}